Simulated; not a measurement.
{"formula": "CaLa7Mn8O24", "space_group": "Pm-3m", "property": "magnetic moments under pressure", "method": {"name": "r²SCAN+U (U = 1.7 eV on Mn), from cells of slightly less and more volume with the shape and atoms relaxed, at 0 K", "program": "dft", "known_error": "In our tests of r²SCAN on three strongly magnetic metals, the net moment's fall with pressure was within 12% of the measured one in two of them, but three times too small in YFe₂, and in 29 crystals whose d ln m/d ln V was 1 or more, another meta-GGA found no magnetic order in half, and typically differed by a factor of two in the rest."}, "notes": ["The remaining notes are on the crystal's structure and ground state.", "The search of magnetic orders also led to another form, with space group P4/mmm and 11.83 Å³ per atom, which is 15 meV per atom lower.", "The crystal lies 38 meV per atom above another structure of this formula, one built by analogy with a form of CaLa₇Fe₈O₂₄, in space group Pm.", "r²SCAN+U can choose the wrong magnetic order, or give one to a crystal that really has none."], "caution": "Some of these results are doubtful; see the notes after them.", "values": {"hydrostatic_bulk_modulus_GPa": 188}, "structure": {"cell": {"a": 7.778}, "sites": [["Ca", "1a", 0, 0, 0], ["La", "1b", 0.5, 0.5, 0.5], ["La", "3c", 0, 0.5, 0.5], ["La", "3d", 0.5, 0, 0], ["Mn", "8g", 0.2491, 0.2491, 0.2491], ["O", "12i", 0, 0.2532, 0.2532], ["O", "12j", 0.5, 0.2507, 0.2507]], "relaxed_in": "r²SCAN+U (U = 1.7 eV on Mn)", "starting_structure": "a calculated one from the Open Quantum Materials Database"}, "ground_state": {"method": "r²SCAN+U", "program": "dft", "energy_above_hull_meV_per_atom": 38, "magnetic_order": "ferromagnetic", "kind_of_order_is_decided_in_this_method": false}, "notes_on_the_results": {"notes": ["With 2% less and more volume (steps of 0.02 in ln V), and the shape and atoms relaxed, in the same magnetic order, the pressure changes by +3.93 and −3.59 GPa, which is a bulk modulus of 188 GPa.", "The integral of the spin density's size, which is 0.83 μB per atom, changes by −0.53% when squeezed and by +0.57% when stretched, so d ln m/d ln V is 0.27. The net moment doesn't change.", "Its elastic constants didn't settle whether the structure is mechanically stable, and these results are for it with its symmetry kept.", "The remaining notes are on the crystal's structure and ground state.", "The Mn ions lie on a symmetry axis and, by a rough count from the net moment, may have their d level partly filled, and no run started from a Jahn–Teller distortion that alternates from ion to ion. So r²SCAN+U could have missed a gap that needs such a distortion, or an order of the orbitals or charges.", "The crystal comes out as a metal with its U, which suits insulators: a U favours moments, and an order of charges or orbitals that would open a gap can be missed."]}, "run_times": {"this_property": ["r²SCAN+U relaxation in a fixed cell, 3 runs (40 atoms, 256 k-points, spin-polarised): from 62 s to 93 s (both of those: 4 steps) on 16 vCPUs, summing to 4.0 min."]}}